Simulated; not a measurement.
{"formula": "ZrMnC", "space_group": "P-62m", "property": "magnetic moments under pressure", "method": {"name": "r²SCAN, from cells of slightly less and more volume with the shape and atoms relaxed, at 0 K", "program": "dft", "known_error": "In our tests of r²SCAN on three strongly magnetic metals, the net moment's fall with pressure was within 12% of the measured one in two of them, but three times too small in YFe₂, and in 29 crystals whose d ln m/d ln V was 1 or more, another meta-GGA found no magnetic order in half, and typically differed by a factor of two in the rest."}, "notes": ["r²SCAN can give V, Cr or Mn moments that are too large, or that the real metal lacks, and may then make it far too soft. In one test, on ten metals in which a third or more of the atoms were of those elements and had at least 1 μB, three bulk moduli were 24 to 43% below the measured ones, and the rest within 18%.", "The remaining notes are on the crystal's structure and ground state.", "r²SCAN can give a metal moments that are too large, or that the real one lacks, and can choose the wrong order."], "structure": {"cell": {"a": 6.2, "c": 3.317}, "sites": [["Zr", "3f", 0.4095, 0, 0], ["Mn", "3g", 0.7597, 0, 0.5], ["C", "1a", 0, 0, 0], ["C", "2d", "1/3", "2/3", 0.5]], "relaxed_in": "r²SCAN", "starting_structure": "a guess, made by putting other elements into a known structure and scaling its cell"}, "values": {"log_moment_slope_with_log_volume": 1.35, "hydrostatic_bulk_modulus_GPa": 180}, "ground_state": {"method": "r²SCAN", "program": "dft", "energy_above_hull_meV_per_atom": 427, "magnetic_order": "ferromagnetic"}, "notes_on_the_results": {"notes": ["With 2% less and more volume (steps of 0.02 in ln V), and the shape and atoms relaxed, in the same magnetic order, the pressure changes by +3.76 and −3.44 GPa, which is a bulk modulus of 180 GPa. Each 1% of volume changes a by 0.36% and c by 0.28%.", "The integral of the spin density's size, which is 1.22 μB per atom, changes by −2.73% when squeezed and by +2.68% when stretched, so d ln m/d ln V is 1.35. The net moment changes by −0.040 and +0.039 μB per formula unit."]}, "run_times": {"this_property": ["r²SCAN relaxation in a fixed cell, 5 runs (9 atoms, 960 k-points, spin-polarised): from 13 s (1 step) to 22 s (4 steps) on 16 vCPUs (AMD EPYC), summing to 88 s."]}}